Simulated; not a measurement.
{"material": "amorphous Si₆₂B₃₀C₈ at 2.505 g/cm³", "nominal_atomic_percent": {"B": 30.0, "C": 8.0, "Si": 62.0}, "how_its_cells_were_made": "Learned potentials (NEPs) cooled 6 melts of about 100 atoms (starting temperature 2600 to 3600 K) at 5.8 to 30 K/ps, at the stated density. Of several coolings of each, the amorphous one of lowest energy was annealed by the learned potential PET-MAD. The amorphous ones were 4 from NEP89 and 2 from the NEP fitted to PBEsol. VASP, in r²SCAN+rVV10 without spin, then relaxed each glass's atoms at 0 K. Springs hindered gas molecules from forming while it was hot. The density is an input. So fast a quench leaves far more dangling bonds than a real film has, and the composition may really crystallise or unmix.", "cell": "Number 6 of 6. One cell's values scatter about the glass's.", "atoms_in_the_cell": {"B": 30, "C": 8, "Si": 62}, "structure": {"method": "A learned potential's quench, last relaxed in r²SCAN+rVV10 by our DFT code.", "cubic_cell_side_angstrom": 11.274, "positions_angstrom": {"B": [[3.86, 3.69, 3.16], [4.71, 3.15, 0.13], [4.94, 3.24, 1.92], [3.54, 9.16, 9.91], [4.62, 9.43, 0.84], [1.21, 1.59, 8.58], [8.91, 3.9, 1.68], [5.4, 10.98, 0.64], [5.85, 10.35, 5.33], [0.59, 0.3, 5.44], [7.95, 9.4, 1.13], [6.12, 3.62, 0.83], [7.7, 3.93, 0.65], [3.17, 8.61, 0.11], [6.31, 9.47, 0.8], [9.68, 3.68, 3.16], [8.64, 0.48, 7.13], [6.38, 7.4, 9.33], [6.89, 3.8, 8.85], [7.12, 10.96, 1.07], [10.48, 10.48, 4.98], [1.5, 7.98, 4.65], [10.09, 8.26, 8.99], [9.41, 2.26, 2.03], [9.17, 4.48, 11.17], [9.43, 10.34, 7.68], [9.39, 2.0, 7.31], [9.12, 10.41, 6.03], [2.01, 11.24, 1.75], [0.48, 3.56, 5.79]], "C": [[9.33, 7.58, 7.81], [10.61, 1.86, 1.04], [9.34, 9.0, 1.74], [10.48, 7.59, 10.38], [1.35, 0.46, 9.65], [3.58, 11.27, 7.53], [9.86, 3.51, 10.02], [10.51, 9.76, 8.65]], "Si": [[7.36, 10.84, 8.48], [6.55, 2.74, 10.41], [10.92, 10.98, 9.99], [6.66, 0.69, 4.43], [2.8, 11.23, 5.79], [7.64, 0.66, 10.58], [1.57, 9.32, 1.2], [3.2, 2.01, 4.65], [5.8, 5.48, 9.0], [8.15, 0.68, 2.6], [0.19, 3.27, 3.88], [0.96, 2.86, 0.65], [2.22, 1.05, 11.26], [0.1, 1.82, 6.8], [4.06, 7.73, 1.87], [7.53, 5.65, 5.65], [4.82, 8.41, 8.6], [10.96, 7.14, 4.65], [6.18, 6.69, 2.12], [4.18, 9.7, 4.5], [11.19, 5.4, 6.2], [2.5, 10.44, 8.83], [8.83, 3.65, 8.44], [4.97, 1.63, 3.12], [8.11, 3.76, 4.43], [9.45, 7.4, 2.79], [7.03, 7.6, 0.02], [7.62, 2.02, 6.06], [4.47, 1.19, 10.76], [0.69, 6.41, 9.88], [3.83, 5.09, 4.69], [2.67, 6.51, 11.12], [9.86, 8.59, 6.23], [7.45, 7.37, 4.04], [1.26, 1.11, 3.7], [10.71, 9.09, 0.34], [9.19, 5.76, 7.32], [10.27, 5.4, 1.75], [4.14, 1.57, 8.36], [0.88, 9.08, 7.79], [1.97, 3.84, 2.5], [7.4, 9.15, 5.63], [3.38, 7.45, 5.01], [0.05, 0.36, 1.81], [1.35, 5.87, 1.7], [5.87, 2.92, 7.37], [5.27, 10.35, 7.27], [3.89, 10.86, 2.37], [2.42, 3.39, 8.52], [0.4, 4.05, 10.01], [3.89, 4.61, 10.17], [1.9, 7.77, 2.81], [6.75, 4.41, 2.49], [2.41, 3.76, 6.11], [9.84, 10.4, 3.03], [3.7, 6.84, 7.27], [5.37, 5.03, 6.42], [0.93, 9.57, 5.53], [9.77, 1.66, 10.61], [1.33, 6.71, 7.67], [9.11, 6.51, 11.07], [7.58, 8.33, 7.98]]}}, "density": {"method": "It's an input.", "g_per_cm3": 2.51}, "pressure": {"method": "The static pressure at that density, in r²SCAN+rVV10 by our DFT code.", "known_error": "It was within 1.5 GPa of VASP's in 19 films. It depends on the quench, and isn't a prediction of a deposited film's stress.", "gpa": -0.7}, "thermal_conductivity": {"method": "Calculated by the harmonic theory of Allen and Feldman, in r²SCAN+rVV10 without spin, by our plane-wave PAW DFT code. That relaxed the cell's atoms again at its volume, to 0.003 eV/Å, and found its force constants by perturbation theory, at 500 eV and the k-point (¼, ¼, ¼). They were interpolated to 4×4×4 wavevectors. The long-ranged forces of the Born charges are left out in this cell, where the filled and empty levels at that k-point, which may be a defect's, lie within 0.5 eV, and the levels there are smeared by 0.05 eV. A mode's diffusivity sums its couplings to the others by the heat flux, and we gave that sum's delta function a Gaussian's standard deviation of 1.3 meV, which is four spacings of the lower half of the modes. The modes have Bose–Einstein statistics, and the structure is frozen at every temperature. Anharmonicity, the long free paths of sound waves, any electrons' heat and a film's interfaces are left out.", "known_error": "It failed its check, and can read far too low. For 17 films of silicon nitride, silicon and carbon at room temperature, it gave a median 0.7 of the measured value, and 0.4 to 1.0 for eight in ten. It told them apart no better than one constant does. Hydrogenated silicon came out at a third of the measured value, and a bulk diamond-like carbon at under a tenth. Three carbon films read 0.8 to 1.5 at room temperature, and 0.4 to 0.9 at 100 K.", "cautions": ["Some of these results are doubtful; see the notes after them."], "at_300_k_w_per_m_k": 0.854, "along_x_y_and_z_at_300_k_w_per_m_k": [0.887, 0.873, 0.803], "by_temperature_w_per_m_k": {"100 K": 0.466, "150 K": 0.645, "200 K": 0.75, "250 K": 0.814, "300 K": 0.854, "400 K": 0.9, "500 K": 0.924, "600 K": 0.937}, "notes_on_the_results": {"cautions": ["In this cell, halving or doubling the Gaussian changes the value at 100 K by 18%."]}}, "run_times": ["r²SCAN+rVV10 relaxation, perturbation theory and Allen–Feldman sums in our DFT code (100 atoms): 554 s on 16 vCPUs (AMD EPYC)."]}